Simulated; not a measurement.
{"formula": "MoMnCo2", "space_group": "P4/mmm", "property": "electric field gradients and quadrupole couplings", "method": {"name": "r²SCAN", "program": "dft", "known_error": "In our tests on 74 crystals, none a known magnet or with a U, 83 quadrupole couplings lay typically 10% from the measured ones, but small ones can be far off, and in four salts with nearly degenerate d orbitals Fe's Mössbauer splittings were mostly 1.6 to 3 times too large."}, "notes": ["The gradients are for atoms at rest. Vzz is the tensor's principal value of largest size. A coupling is the size of eQVzz/h, for the isotope's tabulated quadrupole moment Q (Stone, IAEA, INDC(NDS)-0833, 2021).", "The gradients are those of the magnetic state, whose order, uneven filling of the orbitals or slight distortion can give a site a gradient or an asymmetry that the structure's symmetry forbids. Where it makes a site's atoms differ, the largest is given. An NQR line leaves out the hyperfine field of that order, which would split it.", "The remaining notes are on the crystal's structure and ground state.", "r²SCAN puts the magnetic metals Cr, Fe and Co too low in energy beside many of their compounds, so one that has been made can seem unstable, most of all where that element is among its competing phases.", "r²SCAN can give a metal moments that are too large, or that the real one lacks, and can choose the wrong order."], "caution": "Some of these results are doubtful; see the notes after them.", "values": {"sites": {"Mo": {"Vzz_1e21_V_per_m2": -2.04, "asymmetry": 0.0, "isotope": "95Mo", "quadrupole_coupling_size_MHz": 1.08, "highest_NQR_line_MHz": 0.325}, "Mn": {"Vzz_1e21_V_per_m2": 0.4, "asymmetry": 0.0, "isotope": "55Mn", "quadrupole_coupling_size_MHz": 3.22, "highest_NQR_line_MHz": 0.966}, "Co": {"Vzz_1e21_V_per_m2": 1.31, "asymmetry": 0.32, "Vzz_axis": "at right angles to c", "isotope": "59Co", "quadrupole_coupling_size_MHz": 13.3, "highest_NQR_line_MHz": 2.83}}}, "structure": {"cell": {"a": 4.21, "c": 2.881}, "sites": [["Mo", "1a", 0, 0, 0], ["Mn", "1c", 0.5, 0.5, 0], ["Co", "2e", 0, 0.5, 0.5]], "relaxed_in": "r²SCAN", "starting_structure": "a calculated one from the Alexandria database"}, "ground_state": {"method": "r²SCAN", "program": "dft", "energy_above_hull_meV_per_atom": 116, "magnetic_order": "ferromagnetic"}, "notes_on_the_results": {"notes": ["By Löwdin's projections, Co's d orbitals hold 7.74 electrons, and dxy + dx²−y² − (dxz + dyz)/2 − dz² is +0.10, with z along the axis of Vzz. These counts move charge from anions to cations, so they compare only between sites with like neighbours, and to about 0.03 electron. A positive imbalance makes Vzz more positive, but uneven p orbitals, which aren't counted, often outweigh it.", "At Mo and Mn, a coarser mesh of k-points may change the gradient by up to a quarter, or by 0.04 × 10²¹ V/m² where it is small.", "The remaining notes are on the crystal's structure and ground state.", "The crystal's relaxation moved far from the starting structure."]}, "run_times": {"this_property": ["r²SCAN single point with electric field gradients, 2 runs (4 atoms, spin-polarised): 38 s (7,448 k-points) and 67 s (19,494 k-points) on 16 vCPUs (AMD EPYC).", "r²SCAN single point (4 atoms, 3,872 k-points, spin-polarised): 64 s on 4 vCPUs (AMD EPYC).", "Together these used 32 vCPU-minutes."]}}